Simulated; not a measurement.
{"formula": "Ba3SrPt2O9", "space_group": "P-3m1", "property": "magnetocrystalline anisotropy and orbital moments", "method": {"name": "r²SCAN with spin–orbit coupling, by second variation with a local stand-in for r²SCAN's exchange–correlation kernel in the spins' response", "program": "dft", "known_error": "On 20 ferromagnetic metals in our tests, given their measured structures and orders, it had the measured easy direction for 15 and the anisotropy constant within a factor of two for 10, but another order can reverse its sign."}, "notes": ["These values belong to the calculated collinear order, which may well not be the real one, and another order would have others.", "The finest k-mesh has 1,920 points, with 127 empty bands and a smearing of 0.1 eV.", "An element's sites are numbered as they come in the structure.", "The remaining notes are on the crystal's structure and ground state.", "Without a U, r²SCAN can turn an insulating oxide or halide with moments into a metal.", "r²SCAN can give a metal moments that are too large, or that the real one lacks, and can choose the wrong order."], "caution": "The crystal's structure or ground state is in some doubt; see the notes after the results.", "values": {"anisotropy_constant_MJ_per_m3": null}, "structure": {"cell": {"a": 5.906, "c": 7.372}, "sites": [["Ba", "1a", 0, 0, 0], ["Ba", "2d", "1/3", "2/3", 0.3194], ["Sr", "1b", 0, 0, 0.5], ["Pt", "2d", "1/3", "2/3", 0.845], ["O", "3e", 0.5, 0, 0], ["O", "6i", 0.1809, 0.8191, 0.6933]], "relaxed_in": "r²SCAN", "starting_structure": "a calculated one from the Alexandria database"}, "ground_state": {"method": "r²SCAN", "program": "dft", "energy_above_hull_meV_per_atom": 36, "magnetic_order": "ferromagnetic"}, "notes_on_the_results": {"notes": ["None of the figures below is given as a value, since it is an oxide or a halide that comes out as a metal, which is often false and then spoils the anisotropy.", "Spin–orbit coupling is added to the collinear state by second variation. In r²SCAN the spin moments within atomic spheres are Pt 0.34, O1 0.16, O2 0.08 μB. The net spin moment gives μ₀M = 0.10 T.", "The spins come out lying in the plane at right angles to c. Along c they cost 1.50 meV per magnetic atom more, so K = −2.16 MJ/m³, to within about 0.55 from the k-points and their smearing.", "Orbital moments within atomic spheres, in second variation, with the spins along c and then along a, and positive where parallel to the atom's spin: Pt 0.137 and 0.152; O1 0.027 and 0.031; O2 0.016 and 0.015 μB.", "The remaining notes are on the crystal's structure and ground state.", "The Pt ions lie on a symmetry axis and, by a rough count from the net moment, may have their d level partly filled. Uniform strains that split it led to no clearly lower state, but no run started from a Jahn–Teller distortion that alternates from ion to ion. So r²SCAN could have missed a gap that needs such a distortion, or an order of the orbitals or charges.", "The ground state's Fermi level lies about 0.3 eV below a gap of about 1.4 eV, with 2 holes between them for every 15 atoms.", "The moments vanish in a run with spin–orbit coupling, so the magnetic order that is given may exist only without it."]}, "run_times": {"this_property": ["r²SCAN single point with force-theorem magnetic anisotropy, 2 runs (15 atoms, 240 k-points, spin-polarised): 41 s and 93 s (1,920-point k-mesh for the non-self-consistent bands) on 16 vCPUs (AMD EPYC).", "pymatgen, Ewald sums of magnetic dipoles: 2 s on 4 vCPUs (AMD EPYC).", "Together these used 36 vCPU-minutes."]}}